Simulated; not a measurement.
{"formula": "MgMnScS4", "space_group": "C2/c", "property": "orbital make-up of the electronic states", "method": {"name": "r²SCAN, with Löwdin's projections of the states", "program": "our DFT code", "known_error": "In our tests on 61 crystals, our DFT code and VASP agreed within 0.05 eV on a centre and 1 point on a share nine times in ten, but another choice of orbitals often changes a share by 10 to 60% of itself, and typically moves a centre by 0.1 eV, or by 0.3 for an early metal's d and 0.7 for a metal's p."}, "notes": ["Our DFT code projects the states on free atoms' orbitals, made orthogonal by Löwdin's method, and our own script averages over energy, so counts and shares are approximate.", "A shell's centre is the mean energy of the middle 80% of its filled states, over all its element's atoms, and its marks are the means around their 10% and 90% points. Its count includes its share of the bonds, so a formally empty shell has one too.", "Energies are from the valence-band top, and states are counted down to −12 eV, or −17 for Sc 3d and S 3p. A shell may have gaps between its marks, so its centre is a mean and needn't be a level. Weight in a distant band can pull a mark far out, and the centre too.", "The shares of the highest filled and the lowest empty state are means over any states that are degenerate with them. Those within 0.3 eV can differ, since a flatter band nearby can outweigh that state.", "The rest of the states lies in shells that aren't named, such as most elements' outer s, or in no orbital, as between the atoms. Most metals' empty p shells aren't projected on, so their neighbours' counts and shares take in part of that weight.", "The d shell of Sc is wide enough to take in part of the neighbours' states, so its weight in the filled states can be too high.", "The remaining notes are on the crystal's structure and ground state.", "r²SCAN can choose the wrong magnetic order, or give one to a crystal that really has none."], "caution": "The crystal's structure or ground state is in some doubt; see the notes after the results.", "structure": {"cell": {"a": 10.226, "b": 10.247, "c": 7.491, "beta": 132.66}, "sites": [["Mg", "4e", 0, 0.3814, 0.25], ["Mn", "4c", 0.25, 0.25, 0], ["Sc", "4a", 0, 0, 0], ["S", "8f", 0.0131, 0.2482, 0.9916], ["S", "8f", 0.2349, 0.0164, 0.9706]], "relaxed_in": "r²SCAN", "starting_structure": "a calculated one from the Materials Project"}, "values": {"filled_shells": {"Mn 3d": {"electrons_per_atom": 5.2, "centre_eV": -3.08, "lower_mark_eV": -4.4, "upper_mark_eV": -1.2}, "Sc 3d": {"electrons_per_atom": 1.6, "centre_eV": null, "lower_mark_eV": null, "upper_mark_eV": -1.5}, "S 3p": {"electrons_per_atom": 5.0, "centre_eV": -2.61, "lower_mark_eV": -4.4, "upper_mark_eV": -1.0}}, "shares_within_0.3_eV_of_the_valence_band_top_percent": {"S 3p": 62, "Mn 3d": 30, "Sc 3d": 3, "the rest": 5}, "shares_within_0.3_eV_of_the_conduction_band_bottom_percent": {"S 3p": 55, "Mn 3d": 34, "Sc 3d": 3, "the rest": 7}, "shares_of_the_highest_filled_state_percent": {"S 3p": 60, "Mn 3d": 31, "Sc 3d": 6, "the rest": 3}, "shares_of_the_lowest_empty_state_percent": {"S 3p": 55, "Mn 3d": 34, "Sc 3d": 1, "the rest": 10}}, "ground_state": {"method": "r²SCAN", "program": "our DFT code", "energy_above_hull_meV_per_atom": 48, "magnetic_order": "antiferromagnetic"}, "notes_on_the_results": {"notes": ["Part of Sc 3d lies far down, among the s bands, which pull its lower mark down to −10.0 eV, and can pull its centre too, which comes out at −3.16 eV, so neither is given as a value.", "The remaining notes are on the crystal's structure and ground state.", "The crystal's relaxation began in space group Imma with 14 atoms in the primitive cell, and didn't keep that symmetry.", "Against the structure on which the magnetic orders were first compared, the lowest one's relaxation strains the crystal by up to 4.0% and shifts atoms by up to 0.11 Å.", "Without a U, the gap in r²SCAN of a compound with moments on an open d shell can be several times too narrow."]}, "run_times": {"this_property": ["Our DFT code, r²SCAN single point with density of states (28 atoms, 48 k-points, 384-point k-mesh for the density of states, spin-polarised): 14 min on 16 vCPUs (AMD EPYC)."]}}